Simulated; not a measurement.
{"series": "Adatoms on Mo(110) with Co in a quarter of its top layer", "what_changes": "the adatom", "about": "These values are gathered from the members' own records, and the series may have further members that aren't given here. A pair of members is compared in the methods that have both. The methods disagree on it if two put it in opposite orders, each by more than any stated margin, and it's otherwise too close to tell if one is within that margin. Signs are counted likewise. A percentage is null where the mean size is within the margin. Agreement between methods doesn't show that they're right.", "quantities": [{"quantity": "barrier for hopping, in the easiest direction, in eV", "methods_and_checks": ["Plane-wave PAW in the DFT code. Sites and paths were searched on a learned potential that was corrected to each member's first method, and were converged in every semilocal one, while any hybrid's values are single points. A barrier for hopping is the highest saddle on the lowest route that was found from the adatom's lowest site to a copy of it, less that site's energy. On flat faces, mostly of metals, r²SCAN+rVV10's barriers have a median error of 26% against 87 measurements, which misses our mark of 20%. No strained, capped, alloyed or partly covered metal was among them."], "members": [{"member": "Co", "PBEsol": 0.796, "r²SCAN+rVV10": 0.675, "RPBE": 0.629}, {"member": "Cu", "PBEsol": 0.567, "r²SCAN+rVV10": 0.454, "RPBE": 0.364}, {"member": "Mo", "PBEsol": 1.204, "r²SCAN+rVV10": 0.791, "RPBE": 0.893}, {"member": "Ru", "PBEsol": 0.895, "r²SCAN+rVV10": 0.686, "RPBE": 0.681}, {"member": "W", "PBEsol": 1.477, "r²SCAN+rVV10": 1.036, "RPBE": 1.148}], "agreement": {"margin": 0.02, "all methods": {"on_each_member's_sign": {"agree": 5, "disagree": 0}, "on_each_pair's_order": {"agree": 9, "disagree": 0, "too_close_to_tell": 1}}, "r²SCAN+rVV10 against PBEsol": {"on_each_member's_sign": {"agree": 5, "disagree": 0}, "on_each_pair's_order": {"agree": 9, "disagree": 0, "too_close_to_tell": 1}, "mean_difference": -0.259, "mean_absolute_difference_as_percent_of_the_mean_size": 26.3, "mean_absolute_difference_in_changes_between_members_as_percent_of_their_mean_size": 42.5}, "RPBE against PBEsol": {"on_each_member's_sign": {"agree": 5, "disagree": 0}, "on_each_pair's_order": {"agree": 10, "disagree": 0}, "mean_difference": -0.245, "mean_absolute_difference_as_percent_of_the_mean_size": 24.8, "mean_absolute_difference_in_changes_between_members_as_percent_of_their_mean_size": 19.4}}}, {"quantity": "barrier for exchange with a surface atom, in eV", "methods_and_checks": ["Plane-wave PAW in the DFT code. Sites and paths were searched on a learned potential that was corrected to each member's first method, and were converged in every semilocal one, while any hybrid's values are single points. In an exchange the adatom takes a surface atom's place, and that atom becomes the adatom. On flat faces, mostly of metals, r²SCAN+rVV10's barriers have a median error of 26% against 87 measurements, which misses our mark of 20%. No strained, capped, alloyed or partly covered metal was among them."], "members": [{"member": "Co", "PBEsol": 0.506, "r²SCAN+rVV10": 1.317, "RPBE": 0.886}, {"member": "Cu", "PBEsol": 1.173, "r²SCAN+rVV10": 1.364, "RPBE": 1.257}, {"member": "Mo", "PBEsol": 0.811, "r²SCAN+rVV10": 1.307, "RPBE": 1.02}, {"member": "W", "PBEsol": 0.945, "r²SCAN+rVV10": 1.351, "RPBE": 1.113}], "agreement": {"margin": 0.02, "all methods": {"on_each_member's_sign": {"agree": 4, "disagree": 0}, "on_each_pair's_order": {"agree": 4, "disagree": 0, "too_close_to_tell": 2}}, "r²SCAN+rVV10 against PBEsol": {"on_each_member's_sign": {"agree": 4, "disagree": 0}, "on_each_pair's_order": {"agree": 4, "disagree": 0, "too_close_to_tell": 2}, "mean_difference": 0.476, "mean_absolute_difference_as_percent_of_the_mean_size": 55.4, "mean_absolute_difference_in_changes_between_members_as_percent_of_their_mean_size": 91.3}, "RPBE against PBEsol": {"on_each_member's_sign": {"agree": 4, "disagree": 0}, "on_each_pair's_order": {"agree": 6, "disagree": 0}, "mean_difference": 0.21, "mean_absolute_difference_as_percent_of_the_mean_size": 24.5, "mean_absolute_difference_in_changes_between_members_as_percent_of_their_mean_size": 43.5}}}, {"quantity": "adsorption energy, in eV", "methods_and_checks": ["Plane-wave PAW in the DFT code. Sites and paths were searched on a learned potential that was corrected to each member's first method, and were converged in every semilocal one, while any hybrid's values are single points. An adsorption energy is from the clean slab and the free atom, and is negative where the atom binds. Against 26 measured adsorption energies of metal atoms, nearly all on metals, r²SCAN+rVV10's median error is 26% (0.53 eV; always guessing the measured median gives 15%), and it binds too strongly in 21. That misses our mark of 10%."], "members": [{"member": "Co", "PBEsol": -5.347, "r²SCAN+rVV10": -4.381, "RPBE": -3.997}, {"member": "Cu", "PBEsol": -3.919, "r²SCAN+rVV10": -3.849, "RPBE": -3.011}, {"member": "Mo", "PBEsol": -6.252, "r²SCAN+rVV10": -4.859, "RPBE": -4.79}, {"member": "Ru", "PBEsol": -7.211, "r²SCAN+rVV10": -6.119, "RPBE": -5.65}, {"member": "W", "PBEsol": -7.786, "r²SCAN+rVV10": -6.603, "RPBE": -6.283}], "agreement": {"margin": 0.02, "all methods": {"on_each_member's_sign": {"agree": 5, "disagree": 0}, "on_each_pair's_order": {"agree": 10, "disagree": 0}}, "r²SCAN+rVV10 against PBEsol": {"on_each_member's_sign": {"agree": 5, "disagree": 0}, "on_each_pair's_order": {"agree": 10, "disagree": 0}, "mean_difference": 0.941, "mean_absolute_difference_as_percent_of_the_mean_size": 15.4, "mean_absolute_difference_in_changes_between_members_as_percent_of_their_mean_size": 29.8}, "RPBE against PBEsol": {"on_each_member's_sign": {"agree": 5, "disagree": 0}, "on_each_pair's_order": {"agree": 10, "disagree": 0}, "mean_difference": 1.36, "mean_absolute_difference_as_percent_of_the_mean_size": 22.2, "mean_absolute_difference_in_changes_between_members_as_percent_of_their_mean_size": 15.2}}}]}